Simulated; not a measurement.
{"formula": "ZrRuAu2", "space_group": "P4/mmm", "property": "plasma frequency and Fermi velocity", "method": {"name": "r²SCAN", "program": "The DFT code and BoltzTraP2 26.3.1", "known_error": "In our tests on 28 metals, its plasma frequencies missed the measured ones by 13% in the median and were mostly too high, most of all in the magnets Fe and FeSn, at 1.7 and 2.6 times the measured."}, "notes": ["BoltzTraP2 interpolated the bands from 675 irreducible k-points. The sums over the Fermi surface are at 300 K, without spin–orbit coupling. The plasma frequency is Drude's, unscreened. All electrons are taken to have one mean free path λ, which isn't calculated. Correlations that make electrons heavier are left out."], "structure": {"cell": {"a": 3.924, "c": 4.386}, "sites": [["Zr", "1a", 0, 0, 0], ["Ru", "1c", 0.5, 0.5, 0], ["Au", "2e", 0, 0.5, 0.5]], "relaxed_in": "r²SCAN", "starting_structure": "a calculated one from the Alexandria database"}, "values": {"plasma_frequency_eV": 2.6, "rms_fermi_velocity_1e5_m_per_s": 5.19, "resistivity_times_mean_free_path_1e-16_ohm_m2": 44.5, "lowest_plasma_frequency_eV": 2.55, "highest_plasma_frequency_eV": 2.69, "resistivity_times_mean_free_path_along_best_axis_1e-16_ohm_m2": 43.2, "resistivity_times_mean_free_path_along_worst_axis_1e-16_ohm_m2": 47.3}, "ground_state": {"method": "r²SCAN", "program": "dft", "energy_above_hull_meV_per_atom": 63, "magnetic_order": "none"}, "notes_on_the_results": {"notes": ["The plasma frequency is 2.55 eV in the ab plane and 2.69 along c, with a root mean square of 2.60. On their own k-mesh, these sums have 0.16 states per eV and atom at the Fermi level.", "The resistivity times λ is 43.2 × 10⁻¹⁶ Ω m² in the ab plane and 47.3 along c, with a harmonic mean of 44.5."]}, "run_times": {"this_property": ["r²SCAN single point with band energies, 5 runs (4 atoms, 588 k-points): from 6 s (bands at 273 k-points) to 17 s (bands at 675 k-points) on 4 vCPUs (AMD EPYC), summing to 51 s.", "BoltzTraP2, band interpolation and Boltzmann transport, 3 runs (4 atoms, 5 bands): from 7 s (112 irreducible k-points) to 10 s (675 irreducible k-points) on 4 vCPUs (Intel Xeon), summing to 24 s.", "Together these used 5.0 vCPU-minutes."]}}